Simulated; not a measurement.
{"formula": "BaSe", "space_group": "Fm-3m", "property": "relaxed structure and ground state", "method": {"name": "r²SCAN+rVV10", "program": "dft", "in_general": "The crystal is relaxed with density functional theory in a plane-wave PAW code, using r²SCAN+rVV10, with spin. That is r²SCAN, a meta-GGA functional, with the nonlocal rVV10 term for dispersion forces. DFT starts from a learned potential's guess (PET-MAD or PET-OMat) where that lies near the starting structure, and from the starting structure too where the guess goes far. A few collinear magnetic orders are tried wherever a moment survives, and the relaxation keeps the starting symmetry unless such an order lowers it. All this is at 0 K, for perfectly ordered crystals, without zero-point energy, spin–orbit coupling or a Hubbard U."}, "values": {"volume_Å3_per_atom": 36.07, "density_g_per_cm3": 4.98, "formation_energy_eV_per_atom": -2.395, "cohesive_energy_eV_per_atom": 4.86, "band_gap_eV": 2.31, "least_direct_gap_eV": 2.51, "magnetic_order": "none"}, "structure": {"cell": {"a": 6.608}, "sites": [["Ba", "4a", 0, 0, 0], ["Se", "4b", 0.5, 0.5, 0.5]], "relaxed_in": "r²SCAN+rVV10", "starting_structure": "a measured one from the Crystallography Open Database", "before_relaxation": {"space_group": "Fm-3m", "cell": {"a": 6.6}, "sites": [["Ba", "4a", 0, 0, 0], ["Se", "4b", 0.5, 0.5, 0.5]]}}, "measured": ["Measured at an unlisted temperature: a = 6.600 Å (Wyckoff, Crystal Structures, volume 1, 1963; COD 9008601). The relaxed volume is 0.4% larger."], "notes_on_the_results": {"notes": ["Relaxed BaSe: space group Fm-3m, 2 atoms in the primitive cell, 36.07 Å³ per atom, 4.98 g/cm³", "Neighbours: Ba has 6 Se at 3.30 Å [BaSe₆ octahedron]. Se has 6 Ba at 3.30 Å.", "Formation energy: −2.395 eV per atom, from bcc Ba (space group Im-3m) and trigonal Se (space group P3_121).", "Magnetism: no moments survive from a start with parallel spins.", "Band gap (r²SCAN+rVV10): 2.31 eV, indirect, from Γ to X. The least direct gap is 2.51 eV, at X."]}, "run_times": {"this_calculation": ["r²SCAN+rVV10 single point (2 atoms, 5×5×5 k-mesh, spin-polarised): 7 s on 4 vCPUs (Intel Xeon).", "r²SCAN+rVV10 relaxation, 2 runs (2 atoms): 6 s (8×8×8 k-mesh, 3 steps) and 26 s (5×5×5 k-mesh, 4 steps) on 4 vCPUs (Intel Xeon).", "r²SCAN+rVV10 single point with band energies, 3 runs (2 atoms, 5×5×5 k-mesh): from 2 s (bands at 11 k-points) to 10 s (bands at 12 k-points) on 4 vCPUs (Intel Xeon), summing to 15 s.", "Together these used 3.6 vCPU-minutes."]}}